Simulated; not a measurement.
{"formula": "Ba6Pd3O", "space_group": "Cmc2_1", "property": "relaxed structure and formation energy", "method": {"name": "r²SCAN", "program": "dft", "known_error": "On alloys and other crystals with few anions or none in our tests, it missed measured formation enthalpies by 0.05 eV per atom and volumes by 1.5% on average. Its competing phases and elements may have used any of our builds. Put on one zero, their energies agreed within 0.13 meV per atom in nine of ten, but about one magnetic run in fifty ended in another state."}, "notes": ["A learned potential took the relaxation's first steps, and DFT finished it. No distortion of lower symmetry was looked for, except any that an order of spins or orbitals brings, so the crystal may be unstable against one.", "The hull is built from a list of measured and predicted phases of these elements, in the same method. Most of those were relaxed by a learned potential and then loosely by DFT, which in a few left the potential's cell as it was.", "In our tests the cohesive energies of 22 transition metals missed by 0.4 eV per atom on average, and a compound carries its elements' errors in proportion.", "The states at the Fermi level are averaged over about 0.1 eV.", "A label such as Ba1 counts that element's sites, in the structure's order.", "The formation energy is relative to bcc Ba, fcc Pd (ferromagnetic in r²SCAN, unlike the real metal; the moments lower that metal by about 10 meV per Pd atom) and O₂ molecules.", "Our list of phases has no other structure of this formula, so none was compared."], "caution": "Some of these results are doubtful; see the notes after them.", "structure": {"cell": {"a": 12.457, "b": 15.743, "c": 7.571}, "sites": [["Ba", "4a", 0, 0.0506, 0], ["Ba", "4a", 0, 0.2143, 0.4591], ["Ba", "8b", 0.1544, 0.2676, 0.9713], ["Ba", "8b", 0.1636, 0.4779, 0.4622], ["Pd", "4a", 0, 0.3903, 0.7384], ["Pd", "8b", 0.1767, 0.1051, 0.6886], ["O", "4a", 0, 0.197, 0.1271]], "relaxed_in": "r²SCAN", "before_relaxation": {"source": "a calculated one from the Alexandria database", "space_group": "Cmc2_1", "cell": {"a": 12.637, "b": 15.891, "c": 7.664}, "sites": [["Ba", "4a", 0, 0.0508, 0], ["Ba", "4a", 0, 0.2159, 0.4613], ["Ba", "8b", 0.1545, 0.2681, 0.97], ["Ba", "8b", 0.1636, 0.4757, 0.4599], ["Pd", "4a", 0, 0.3918, 0.7391], ["Pd", "8b", 0.1751, 0.1044, 0.6842], ["O", "4a", 0, 0.1981, 0.1286]]}}, "values": {"formation_energy_eV_per_atom": -0.883, "energy_above_hull_meV_per_atom": 58, "cohesive_energy_eV_per_atom": 3.62, "band_gap_eV": 0.0, "states_at_fermi_level_per_eV_per_atom": 0.67, "unenhanced_sommerfeld_coefficient_mJ_per_K2_per_mol_of_atoms": 1.59, "density_g_per_cm3": 5.19, "volume_Å3_per_atom": 37.12, "magnetic_order": "ferromagnetic", "kind_of_order_is_decided_in_this_method": false, "net_moment_μB_per_formula_unit": 0.85, "dimensions_of_bonding": 3, "is_polar": true, "nearest_neighbours_Å": {"Ba–O": 2.5, "Ba–Pd": 3.15}, "neighbours": {"Ba1": "1 O at 2.50 Å and 4 Pd (2 at 3.34 and 2 at 3.59 Å)", "Ba2": "1 O at 2.53 Å and 3 Pd (2 at 3.29 and 1 at 3.49 Å)", "Ba3": "1 O at 2.51 Å, 3 Pd (1 at 3.25, 1 at 3.34 and 1 at 3.35 Å) and 3 Ba (1 at 3.85, 1 at 3.93 and 1 at 4.01 Å)", "Ba4": "4 Pd at 3.15 to 3.37 Å and 4 Ba (2 at 3.85, 1 at 4.01 and 1 at 4.08 Å)", "Pd1": "7 Ba at 3.23 to 3.49 Å", "Pd2": "7 Ba at 3.15 to 3.59 Å", "O": "4 Ba (1 at 2.50, 2 at 2.51 and 1 at 2.53 Å) [OBa₄ tetrahedron, angles 100 to 119°]"}, "lowest_mixture_of_other_formulas": [{"formula": "Ba2Pd", "space_group": "R3m", "share_of_atoms": 0.6, "formation_energy_eV_per_atom": -0.452, "structure_is_from": "OQMD"}, {"formula": "BaO", "space_group": "Fm-3m", "share_of_atoms": 0.2, "formation_energy_eV_per_atom": -2.759, "structure_is_from": "the Materials Project"}, {"formula": "BaPd", "space_group": "P6_3/mmc", "share_of_atoms": 0.2, "formation_energy_eV_per_atom": -0.589, "structure_is_from": "the Materials Project"}], "energy_above_that_mixture_meV_per_atom": 58}, "notes_on_the_results": {"notes": ["The relaxed crystal is itself among the listed phases, one from Alexandria.", "The magnetic order is undecided, since a rougher run with opposed spins, which are slight within the atomic spheres, ended near or below parallel spins and wasn't followed up. DFT often gives a metal weak moments that the real one lacks, so this one's may not be real."]}, "run_times": {"relaxation_and_ground_state": ["The learned potential PET-MAD, first guess at the structure, which DFT may not use (20 atoms): 13 s on 4 vCPUs (AMD EPYC).", "r²SCAN single point, 7 runs (20 atoms): from 45 s (54 k-points, light settings) to 7.0 min (3×3×3 k-mesh, spin-polarised) on 4 vCPUs, summing to 21 min.", "r²SCAN single point, 3 runs (spin-polarised, light settings): from 54 s (20 atoms, 72 k-points) to 98 s (40 atoms, 36 k-points) on 16 vCPUs (AMD EPYC), summing to 3.7 min.", "r²SCAN single point (40 atoms, 32 k-points, spin-polarised, light settings): 7 s on one H100 GPU.", "r²SCAN relaxation (20 atoms, 54 k-points, spin-polarised, 6 steps): 12 min on 4 vCPUs (Intel Xeon 6975P-C).", "r²SCAN relaxation (20 atoms, 120 k-points, spin-polarised, 2 steps): 3.2 min on 16 vCPUs (Intel Xeon).", "r²SCAN single point with band energies (20 atoms, 120 k-points, bands at 70 k-points, spin-polarised): 9 s on one H100 GPU.", "Together these used 4.0 vCPU-hours and 16 s of an H100."]}}